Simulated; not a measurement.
{"formula": "VIr2Pt", "space_group": "Ama2", "property": "plasma frequency and Fermi velocity", "method": {"name": "r²SCAN", "program": "The DFT code and BoltzTraP2 26.3.1", "known_error": "In our tests on 28 metals, its plasma frequencies missed the measured ones by 13% in the median and were mostly too high, most of all in the magnets Fe and FeSn, at 1.7 and 2.6 times the measured."}, "notes": ["BoltzTraP2 interpolated the bands from 301 irreducible k-points. The sums over the Fermi surface are at 300 K, without spin–orbit coupling. The plasma frequency is Drude's, unscreened. All electrons are taken to have one mean free path λ, which isn't calculated. Correlations that make electrons heavier are left out."], "values": {"plasma_frequency_eV": 3.9, "rms_fermi_velocity_1e5_m_per_s": 3.58, "resistivity_times_mean_free_path_1e-16_ohm_m2": 13.1, "lowest_plasma_frequency_eV": 3.44, "highest_plasma_frequency_eV": 4.19, "resistivity_times_mean_free_path_along_best_axis_1e-16_ohm_m2": 11.7, "resistivity_times_mean_free_path_along_worst_axis_1e-16_ohm_m2": 16.7}, "structure": {"cell": {"a": 4.359, "b": 9.467, "c": 5.437}, "sites": [["V", "4b", 0.25, 0.1692, 0], ["Ir", "4b", 0.25, 0.1683, 0.4928], ["Ir", "4b", 0.25, 0.4174, 0.7461], ["Pt", "4b", 0.25, 0.4151, 0.2503]], "relaxed_in": "r²SCAN", "starting_structure": "a calculated one from the Open Quantum Materials Database"}, "ground_state": {"method": "r²SCAN", "program": "dft", "energy_above_hull_meV_per_atom": 44, "magnetic_order": "none"}, "notes_on_the_results": {"notes": ["The plasma frequency is 4.19 eV along c, 4.04 along b and 3.44 along a, with a root mean square of 3.90. On their own k-mesh, these sums have 0.64 states per eV and atom at the Fermi level.", "The resistivity times λ is 11.7 × 10⁻¹⁶ Ω m² along c, 12.0 along b and 16.7 along a, with a harmonic mean of 13.1."]}, "run_times": {"this_property": ["r²SCAN single point with band energies (8 atoms, 441 k-points, bands at 125 k-points): 32 s on 4 vCPUs (AMD EPYC).", "r²SCAN single point with band energies, 2 runs (8 atoms, 441 k-points): 12 s (bands at 320 k-points) and 15 s (bands at 301 k-points) on 16 vCPUs (AMD EPYC).", "BoltzTraP2, band interpolation and Boltzmann transport, 2 runs (8 atoms, 9 bands): 10 s (125 irreducible k-points) and 10 s (301 irreducible k-points) on 4 vCPUs (AMD EPYC).", "Together these used 11 vCPU-minutes."]}}